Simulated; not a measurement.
{"formula": "Ag3GaAl2", "space_group": "Pmmn", "property": "Bader charges", "method": {"name": "r²SCAN, with Bader's analysis of the density", "program": "our DFT code", "known_error": "In our tests on over 100 crystals, our DFT code's and VASP's mean charges of an element differed by 0.01 e in the median, and by about 0.3 e at most, in perchlorates, where our DFT code's match a calculation with all the electrons."}, "notes": ["Sites are numbered by element in the order of the structure's list, and are given only where an element's atoms differ by 0.05 e or more.", "A Bader charge is not an oxidation state: in a salt it's usually smaller, and in an alloy it also counts how the atoms share the space.", "Our own script averages the atoms' charges, and gives any maximum of the density on a bond between two like atoms of a non-metal or metalloid to those atoms.", "Electrons between the atoms, as in an electride, count as an atom's unless the density has a maximum there."], "values": {"mean_charges_e": {"Ag": -0.54, "Ga": -0.11, "Al": 0.86}, "charges_of_unlike_sites_e": {"Ag1": -0.5, "Ag2": -0.55}, "mean_basin_volumes_Å3": {"Ag": 19.1, "Ga": 16.9, "Al": 12.4}}, "structure": {"origin_choice": 2, "cell": {"a": 4.74, "b": 8.713, "c": 4.796}, "sites": [["Ag", "2a", 0.25, 0.25, 0.0918], ["Ag", "4e", 0.25, 0.5796, 0.1076], ["Ga", "2b", 0.25, 0.75, 0.5985], ["Al", "4e", 0.25, 0.0852, 0.5925]], "relaxed_in": "r²SCAN", "starting_structure": "a calculated one from the Alexandria database"}, "ground_state": {"method": "r²SCAN", "program": "our DFT code", "energy_above_hull_meV_per_atom": 25, "magnetic_order": "none"}, "run_times": {"this_property": ["Our DFT code, r²SCAN single point with Bader charges (12 atoms, 448 k-points): 34 s on 4 vCPUs (AMD EPYC)."]}}